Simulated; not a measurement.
{"formula": "Hf2ZrNiIr2Al3", "space_group": "Amm2", "property": "Mössbauer parameters", "of": {"nucleus": "193Ir"}, "method": {"name": "r²SCAN", "program": "dft", "known_error": "These runs use's own PAW data, which differ from the ground state's."}, "notes": ["Spin–orbit coupling is left out, which can move the gradients at and beside Hf and Ir. In our tests it moved some heavy elements' by next to nothing, and Bi's in Bi₂Se₃ by over half."], "values": {"sites": {"Ir": {"isomer_shift_mm_per_s": 1.91, "quadrupole_splitting_mm_per_s": 6.7, "Vzz_1e21_V_per_m2": 43.4, "asymmetry": 0.03, "Vzz_axis": "along a"}}}, "structure": {"cell": {"a": 3.431, "b": 12.307, "c": 7.077}, "sites": [["Hf", "4d", 0, 0.2015, 0], ["Zr", "2a", 0, 0, 0.3947], ["Ni", "2a", 0, 0, 0.8001], ["Ir", "4e", 0.5, 0.1679, 0.298], ["Al", "2b", 0.5, 0, 0.0455], ["Al", "4e", 0.5, 0.1238, 0.6759]], "relaxed_in": "r²SCAN", "starting_structure": "a calculated one from the Open Quantum Materials Database"}, "ground_state": {"method": "r²SCAN", "program": "dft", "energy_above_hull_meV_per_atom": 9, "magnetic_order": "none"}, "notes_on_the_results": {"notes": ["The parameters are for atoms at rest. Velocities are for the γ ray of 73 keV. The splitting has the sign of eQVzz, for the ground level's tabulated quadrupole moment Q of +751 mb (Stone, IAEA, INDC(NDS)-0833, 2021).", "By Löwdin's projections in the DFT code, Ir's d orbitals hold 8.01 electrons, and dxy + dx²−y² − (dxz + dyz)/2 − dz² is +0.01, with z along the axis of Vzz. These counts move charge from anions to cations, so they compare only between sites with like neighbours, and to about 0.03 electron. A positive imbalance makes Vzz more positive, but uneven p orbitals, which aren't counted, often outweigh it.", "The isomer shift is against Ir metal, from the density at the nucleus by a straight line that is fitted to the measured shifts of 7 sites. So few sites make the known error itself unsure, and five of them are complex ions, which we calculated in salts of our own choice."]}, "run_times": {"this_property": ["r²SCAN single point with electric field gradients (9 atoms, 2,688 k-points): 5.0 min on 4 vCPUs (Intel Xeon).", "r²SCAN single point with electric field gradients on a coarser k-mesh as a check (9 atoms, 1,344 k-points): 66 s on 4 vCPUs (Intel Xeon).", "r²SCAN single point (9 atoms, 600 k-points): 60 s on 4 vCPUs (AMD EPYC).", "Together these used 29 vCPU-minutes."]}}